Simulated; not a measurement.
{"formula": "CsBa2Ta3O10", "space_group": "P4/mmm", "property": "point defect", "of": {"defect": "W on Ta's site", "site": ["Ta", "2h", 0.5, 0.5, 0.2109]}, "method": {"name": "HSE06 supercell at one k-point, with the atoms held where r²SCAN left them after a search in PBEsol, and corrected for its size", "program": "VASP 6.6.1, with our DFT code for the band gap and the permittivities, and pydefect 0.10.1 for the correction"}, "notes": ["Charges from +1 to −1 were calculated, in a supercell of 128 atoms whose images lie 11.2 Å apart. There, at one mean-value k-point, away from Γ, VASP relaxed eleven defect structures with PBEsol, and then, with r²SCAN, the best at each charge that the defect held. A relaxation stops, often at its first step in the second functional, once it is predicted to gain under 4 meV more in the first or 8 meV in the second, and that gain is counted. One that runs out of steps may have up to 50 meV left. The size correction (after Kumagai and Oba) uses a static permittivity of 15 to 35 by axis. Of two sites it is on the one that is lowest at a charge of +1, by 0.27 eV in PBEsol. Its other charges were started only there, and on another site its levels may differ.", "Only the nearest neighbours are listed, so longer bonds may be left out.", "In such a compound of Ta, HSE06's gap may be too wide as well as too narrow, and the levels' depths err with it.", "Spin–orbit coupling is left out, though it is strong in the 5d shell of W, so any level or spin that involves that shell is less sure.", "The remaining notes are on the crystal's structure and ground state.", "The gap in r²SCAN is typically 20 to 30% too narrow, by our tests."], "caution": "Some of these results are doubtful; see the notes after them.", "values": {"host_band_gap_eV": 3.38, "stable_charges": [1, 0], "further_charges_may_be_stable": true, "transition_levels": [{"charges": "+1/0", "above_valence_band_eV": null, "below_conduction_band_eV": null}]}, "structure": {"cell": {"a": 3.963, "c": 15.901}, "sites": [["Cs", "1a", 0, 0, 0], ["Ba", "2g", 0, 0, 0.3566], ["Ta", "1d", 0.5, 0.5, 0.5], ["Ta", "2h", 0.5, 0.5, 0.2109], ["O", "2e", 0, 0.5, 0.5], ["O", "2h", 0.5, 0.5, 0.1001], ["O", "2h", 0.5, 0.5, 0.376], ["O", "4i", 0, 0.5, 0.2357]], "relaxed_in": "r²SCAN", "starting_structure": "a calculated one, made by putting other elements into a structure from the Materials Project or the Crystallography Open Database and relaxing it with the learned potential PET-OMat"}, "ground_state": {"method": "r²SCAN", "program": "our DFT code", "energy_above_hull_meV_per_atom": 0, "magnetic_order": "none"}, "notes_on_the_results": {"notes": ["VASP then ran HSE06 on two of the defect's structures and on the perfect cell, with the atoms held. Those are the states that were stable in r²SCAN or might become so, with any other spin that lay lowest in PBEsol but that neither of the two could hold, and the hybrid hasn't tested any other charge. The valence-band top is the perfect cell's highest level, moved by r²SCAN's step from its k-point to the true top, and the gap of 3.4 eV is HSE06's by our DFT code. These values leave out spin–orbit coupling, which hardly changes the ground state's gap.", "As the Fermi level rises through the gap, the defect's charge goes from +1 to 0. (+1/0) isn't settled: at a charge of 0, the study in r²SCAN, with self-interaction taken out, traps its electron, and the hybrid binds it less than that study does, and by under 0.6 eV if at all, on a structure from that study. It isn't known whether the defect can turn negative.", "Counting from the valence-band top, the study from r²SCAN's energies, in the same gap, has (+1/0) at 2.93 eV. That study's energy at a charge of 0 isn't plain r²SCAN's, whose self-interaction tends to spread a carrier. The trapped electron's energy is taken from its orbital, as calculated in the same structure without that carrier.", "At a charge of +1, it has 5 O at 1.72 to 1.95 Å, where Ta had 5 O at 1.76 to 2.02 Å.", "With self-interaction taken out, the study in r²SCAN traps an electron 0.45 eV from the conduction-band bottom, at a charge of 0. Methods can differ by half an eV or more on such a carrier, even on one structure.", "Where W has a partly filled d or f shell, its levels are less sure, since its structures and spins come from semilocal functionals, and a hybrid too can misplace such a shell. At a charge of −1 the extra electrons spread widely from each of the search's usual starting structures that settled in PBEsol, whose conduction band lies too low. So four distorted starting structures were relaxed again at a k-point where that band lies 1.02 eV higher. None gave a settled structure with those electrons localised in the gap. A DX centre isn't ruled out.", "These further numbers aren't settled. A state at a charge of 0 isn't counted, since a carrier is bound less than in r²SCAN with its self-interaction taken out. If it is counted, then by HSE06's own states, at +1 and 0, (+1/0) lies 0.06 eV below the conduction-band bottom.", "No starting structure put a second electron into the first one's distortion, so a state with two may lie lower than any here, which would deepen its level or add one."], "on_the_method": {"known_error": "Twenty donors' levels were 0.13 eV from measured ones on average, but the eight deeper than 0.1 eV were 0.3 off and the worst 1.2."}}, "run_times": {"this_property": ["Our DFT code, HSE06 single point with band energies (16 atoms, 36 k-points, bands at 3 k-points): 77 s on 16 vCPUs (Intel Xeon).", "Our DFT code, r²SCAN single point with band energies (16 atoms, 98 k-points, bands at 4 k-points): 19 s on 4 vCPUs (Intel Xeon).", "Our DFT code, r²SCAN DFPT Γ-point phonons, permittivity and Born charges with their ground state (16 atoms, 64 k-points, further k-points of its own for the field's response): 50 s on 16 vCPUs (Intel Xeon).", "pydefect, finite-size charge corrections, 16 runs: 2 to 6 s each on 4 vCPUs, summing to 46 s.", "Its runs, timed or not, include those on the perfect crystal, and the semilocal search for the defect's structures."]}}